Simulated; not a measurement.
{"formula": "GaGeSb", "space_group": "P-3m1", "property": "Seebeck coefficient against doping and temperature", "of": {"carriers": "electrons"}, "method": {"name": "Boltzmann equation at a constant relaxation time, on HSE06's bands with spin–orbit coupling, as our own script fitted them to its levels and r²SCAN's", "program": "Our DFT code and BoltzTraP2 26.3.1", "known_error": "In our tests on five undoped semimetals at 300 K, it had the wrong sign in two, and missed the measured coefficients by 8 to 79 μV/K, while it gave another, Fe₂VAl, a false gap of about 1 eV. In later tests with our DFT code on ScAs and WSi₂, whose bands overlap by over 1 eV, it had the right signs, and missed their small coefficients by up to 7 μV/K. Our only test on a doped crystal whose bands overlap by over 0.1 eV in r²SCAN was Cu₃SbSe₄, which is really a semiconductor, and there it missed measured coefficients by up to 370 μV/K."}, "notes": ["BoltzTraP2 interpolated the bands from 472 k-points that symmetry leaves distinct, and misses further points near the edges by about 3 meV.", "Each mass is that of one parabolic band with as many electrons and the same conductivity or Seebeck coefficient. Those are of the electrons alone, and count the undoped crystal's own among them.", "The values without an axis are for grains of all orientations side by side.", "While one sign of carrier conducts, the coefficient depends on how the relaxation time changes with energy, and not on its length. The second set of values has scattering in proportion to the density of states, which in doped crystals missed measurements by more, nearly always falling short, and sometimes had the wrong sign. Among undoped semimetals it had the measured sign in CoSi, NbP, NbAs, TaAs and ScAs, but on r²SCAN's bands not in Fe₂VAl.", "Doping only moves the Fermi level in the static crystal's bands, which is crude at 10²¹ per cm³. Phonon drag and polarons are left out, and whether the crystal can be so doped or so heated isn't calculated."], "caution": "Some of these results are doubtful; see the notes after them.", "structure": {"cell": {"a": 4.217, "c": 10.378}, "sites": [["Ga", "2c", 0, 0, 0.1177], ["Ge", "2d", "1/3", "2/3", 0.465], ["Sb", "2d", "1/3", "2/3", 0.2107]], "relaxed_in": "r²SCAN+rVV10", "starting_structure": "a calculated one from the Alexandria database"}, "values": {"net_doping_per_cm3": [1e+18, 1e+19, 1e+20, 1e+21], "seebeck_coefficient_microvolt_per_K": {"300 K": [-3, -8, -36, null], "600 K": [-5, -10, -43, null], "900 K": [0, -4, -38, null]}, "seebeck_coefficient_with_scattering_by_density_of_states_microvolt_per_K": {"300 K": [-40, -45, -55, null], "600 K": [-71, -75, -84, null], "900 K": [-83, -85, -81, null]}, "seebeck_coefficient_by_axis_microvolt_per_K": {"a": {"300 K": [-19, -23, -41, null], "600 K": [-27, -32, -53, null], "900 K": [-25, -29, -52, null]}, "c": {"300 K": [73, 77, 107, null], "600 K": [131, 134, 166, null], "900 K": [169, 171, 186, null]}}, "conductivity_over_relaxation_time_1e18_per_ohm_m_s": {"300 K": [12, 12, 17, null], "600 K": [15, 15, 19, null], "900 K": [19, 19, 22, null]}, "conductivity_over_relaxation_time_by_axis_1e18_per_ohm_m_s": {"a": {"300 K": [15, 16, 25, null], "600 K": [20, 20, 27, null], "900 K": [25, 25, 31, null]}, "c": {"300 K": [6.0, 5.6, 1.9, null], "600 K": [6.4, 6.0, 2.6, null], "900 K": [7.4, 7.0, 3.7, null]}}, "undoped_seebeck_coefficient_microvolt_per_K": {"300 K": -3, "600 K": -5, "900 K": 1}, "undoped_seebeck_coefficient_with_scattering_by_density_of_states_microvolt_per_K": {"300 K": -40, "600 K": -71, "900 K": -83}, "undoped_seebeck_coefficient_by_axis_microvolt_per_K": {"a": {"300 K": -18, "600 K": -27, "900 K": -25}, "c": {"300 K": 73, "600 K": 131, "900 K": 168}}, "undoped_conductivity_over_relaxation_time_1e18_per_ohm_m_s": {"300 K": 12, "600 K": 15, "900 K": 19}, "undoped_conductivity_over_relaxation_time_by_axis_1e18_per_ohm_m_s": {"a": {"300 K": 15, "600 K": 20, "900 K": 25}, "c": {"300 K": 6.1, "600 K": 6.5, "900 K": 7.4}}, "undoped_carriers_of_each_sign_per_cm3": {"300 K": 4.3e+19, "600 K": 5.8e+19, "900 K": 7.7e+19}, "fermi_level_above_the_conduction_band_bottom_eV": {"300 K": [0.22, 0.22, 0.31, null], "600 K": [0.23, 0.23, 0.32, null], "900 K": [0.24, 0.25, 0.33, null]}, "conductivity_mass_in_electron_masses": {"300 K": [0.17, 0.17, 0.18, null], "600 K": [0.17, 0.17, 0.19, null], "900 K": [0.19, 0.19, 0.2, null]}, "seebeck_mass_in_electron_masses": {"300 K": [0.33, 0.34, 0.34, null], "600 K": [0.32, 0.32, 0.3, null], "900 K": [0.29, 0.29, 0.27, null]}, "highest_power_factor_over_relaxation_time_1e10_W_per_m_K2_s": {"300 K": 3.5, "600 K": 12, "900 K": 24}, "doping_at_that_power_factor_per_cm3": {"300 K": 6e+20, "600 K": 6e+20, "900 K": 6e+20}, "seebeck_coefficient_at_that_power_factor_microvolt_per_K": {"300 K": -24, "600 K": -43, "900 K": -61}, "overlap_of_these_bands_eV": 0.32}, "ground_state": {"method": "r²SCAN+rVV10", "program": "our DFT code", "energy_above_hull_meV_per_atom": 83, "magnetic_order": "none"}, "repeats": [{"of": "Boltzmann transport at a constant relaxation time", "report": ["Where the record gives no value, any figure that this repeat has for it isn't a value either.", "VASP repeated HSE06, without spin–orbit coupling and on a coarser k-mesh, at 62 of the fit's k-points, chiefly those near the carriers' band edges. Its levels near the edges there differ from our DFT code's by up to 3 meV, and the fit was made again with those differences added. What the finer mesh and the coupling do to the bands is still our DFT code's, and is unchecked. The interpolation, the sums and what is assumed of the scattering are the same for both codes.", "The bands then have an overlap of 0.32 eV.", "At the same dopings, the Seebeck coefficients in μV/K are −3, −8, −36 and none at 300 K; −5, −10, −43 and none at 600 K; 0, −5, −39 and none at 900 K.", "Undoped, the coefficient is −3 at 300 K; −5 at 600 K; 0 at 900 K.", "The doped conductivities over the relaxation time, in 10¹⁸/(Ω m s), are 12, 12, 17 and none at 300 K; 15, 15, 19 and none at 600 K; 19, 19, 22 and none at 900 K."], "run_times": {"this_calculation": ["Our DFT code, HSE06 single point with band energies, 11 runs (6 atoms, 36 k-points): from 12 s to 16 s (both of those: bands at 6 k-points) on 16 vCPUs (AMD EPYC), summing to 2.5 min.", "BoltzTraP2, band interpolation and Boltzmann transport (6 atoms, 7 bands, 472 irreducible k-points): 19 s on 4 vCPUs (AMD EPYC).", "BoltzTraP2, band interpolation and search for valleys (6 atoms, 7 bands, 472 irreducible k-points): 12 s on 4 vCPUs (Intel Xeon)."]}}], "notes_on_the_results": {"notes": ["The bands are r²SCAN's, corrected by a fit to HSE06's own levels at 70 k-points. Near the edges the fit misses a point that is left out of it by about 22 meV, on average.", "The bands have an overlap of 0.32 eV, against an overlap of 0.34 eV in r²SCAN with spin–orbit coupling. A narrow gap or an overlap can change much with the method, and these results with it. HSE06 was made self-consistent on a thin k-mesh, which can widen a narrow gap by about 0.05 eV.", "Within 0.3 eV of their bottom, the conduction bands have minima at A (one valley). Near the valence band's top the fit misses one of HSE06's own levels by 58 meV. Near the conduction band's bottom the fit misses one of HSE06's own levels by 37 meV, so a valley there may be only the fit's, and the electrons' masses and coefficients may be well off. Valleys with a barrier of under 15 meV between them count as one.", "If the real crystal has a gap, even HSE06 may leave it too narrow or closed, since the structure was relaxed without one, which can move the bonds that set it.", "The undoped crystal's own electrons and holes change the coefficient by 10 μV/K or more up to 10²⁰ per cm³ at 300 K, up to 10²⁰ at 600 K and up to 10²⁰ at 900 K, and the second set's often at heavier doping and lower temperature too. Those values hang on the overlap, and on giving electrons and holes the same relaxation time.", "The undoped values hang on the overlap, and the coefficient above all on the assumption that electrons and holes have the same relaxation time. At 900 K the two sets disagree even in its sign, so the bands alone don't settle it.", "A null Seebeck coefficient at one doping is where the Fermi level would lie over 0.5 eV beyond the overlap, which wasn't calculated.", "The highest power factor is sought among the dopings of 10¹⁷ to 10²¹ per cm³ that give the coefficient the carriers' own sign, and leave the Fermi level within 0.5 eV of the overlap. At 300, 600 and 900 K it is still rising at one of those limits. At 300, 600 and 900 K its coefficient is under 100 μV/K in size, so the carriers' own conduction of heat would leave a poor thermoelectric."]}, "run_times": {"this_property": ["Our DFT code, r²SCAN single point, 2 runs (6 atoms): 6 s (72 k-points) and 11 s (576 k-points) on 4 vCPUs (AMD EPYC).", "Our DFT code, r²SCAN single point with band energies, 2 runs (6 atoms, 400 k-points): 7 s (bands at 192 k-points) and 8 s (bands at 449 k-points) on 16 vCPUs (AMD EPYC).", "Our DFT code, r²SCAN single point with band energies, 2 runs (6 atoms, 400 k-points): 9 s (bands at 25 k-points) and 9 s (bands at 11 k-points) on 4 vCPUs (AMD EPYC).", "Our DFT code, r²SCAN+SOC single point with band energies, 8 runs (6 atoms, 400 k-points): from 9 s (bands at 7 k-points) to 22 s (bands at 131 k-points) on 16 vCPUs (AMD EPYC), summing to 2.1 min.", "Our DFT code, HSE06+SOC single point with band energies, 4 runs (6 atoms, 36 k-points, light settings): from 63 s (bands at 15 k-points) to 1.7 min (bands at 18 k-points) on 16 vCPUs (AMD EPYC), summing to 5.6 min.", "BoltzTraP2, band interpolation and Boltzmann transport (6 atoms, 7 bands, 472 irreducible k-points): 16 s on 4 vCPUs (AMD EPYC).", "BoltzTraP2, band interpolation and search for valleys (6 atoms, 7 bands, 472 irreducible k-points): 12 s on 4 vCPUs (AMD EPYC)."]}}